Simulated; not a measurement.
{"formula": "ScTiNi14", "space_group": "P4/mmm", "property": "magnetic ground state among collinear orders", "method": {"name": "r²SCAN", "program": "dft", "known_error": "On metals of V to Ni other than oxides and halides in our tests, it told rightly whether a magnet has a net moment or is an antiferromagnet in 82 of 96, made strong magnets' net moments 14% too large on average, and gave moments to 13 of 22 that have no magnetic order. Its competing phases and elements may have used any of our builds. Put on one zero, their energies agreed within 0.13 meV per atom in nine of ten, but about one magnetic run in fifty ended in another state."}, "notes": ["The moments are spins alone, and a site's is that within a sphere whose radius is about 0.4 of its atom's shortest bond.", "A label such as Ni1 counts that element's sites, in the structure's order.", "Moments that are too large can reverse the polarisation's sign, as they do in iron.", "In our tests r²SCAN made most magnetic metals' net moments too large, a few by over half. A weak moment can be several times too large, and even a large one may not be real."], "caution": "Some of these results are doubtful; see the notes after them.", "structure": {"cell": {"a": 5.027, "c": 7.114}, "sites": [["Sc", "1a", 0, 0, 0], ["Ti", "1c", 0.5, 0.5, 0], ["Ni", "1b", 0, 0, 0.5], ["Ni", "1d", 0.5, 0.5, 0.5], ["Ni", "2e", 0, 0.5, 0.5], ["Ni", "2f", 0, 0.5, 0], ["Ni", "8r", 0.2535, 0.2535, 0.262]], "relaxed_in": "r²SCAN", "starting_structure": "a calculated one from the Alexandria database"}, "values": {"magnetic_order": "ferromagnetic", "kind_of_order_is_decided_in_this_method": true, "net_moment_μB_per_formula_unit": 7.07, "magnetisation_T": 0.46, "site_moments_μB": {"Sc": -0.09, "Ti": -0.19, "Ni1": 0.91, "Ni2": 0.97, "Ni3": 0.78, "Ni4": 0.21, "Ni5": 0.55}, "spin_polarisation_at_fermi_level_percent": -80, "list_of_orders": [{"order": "parallel spins", "energy_meV_per_magnetic_atom": 0}, {"order": "spins opposed in all of the Ni5–Ni5 pairs at 3.73 Å", "energy_meV_per_magnetic_atom": 5.8}, {"order": "no moments", "energy_meV_per_magnetic_atom": 65}]}, "ground_state": {"method": "r²SCAN", "program": "dft", "energy_above_hull_meV_per_atom": 55}, "notes_on_the_results": {"notes": ["By their coarse meshes of k-points, the list's energies can be several meV off.", "The polarisation is averaged over about 0.1 eV, and is negative since it favours the minority spin.", "This is the lowest state found from 19 collinear starts. The list's distances and energies, per magnetic atom, are from rougher runs with fewer k-points, on the structure relaxed from parallel spins. With the two compared states relaxed and with the full k-points, the best other state lies 6.0 meV per magnetic atom higher. The atoms that count as magnetic here are 6/7 of the Ni."]}}